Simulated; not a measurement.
{"formula": "CuMg30MnO32", "space_group": "P4/mmm", "property": "orbital make-up of the electronic states", "method": {"name": "r²SCAN+U (U = 1.7 eV on Mn), with Löwdin's projections of the states", "program": "our DFT code", "known_error": "In our tests on eleven compounds of Cr to Ni, VASP's U, which acts on other orbitals than our DFT code's, gave the d states 1 to 9 points more of the valence edge, in one made the lowest empty state another band's, and moved the d states' centre up by up to 0.4 eV and the anion's p down by up to 0.6 in the five where those were compared, while another choice of orbitals often changes a share by 10 to 60% of itself."}, "notes": ["Our DFT code projects the states on free atoms' orbitals, made orthogonal by Löwdin's method, and our own script averages over energy, so counts and shares are approximate.", "A shell's centre is the mean energy of the middle 80% of its filled states, over all its element's atoms, and its marks are the means around their 10% and 90% points. Its count includes its share of the bonds, so a formally empty shell has one too.", "What a shell has below the lowest energy that is counted, as in the 2s bands of N, O and F, is left out, so its count can be short.", "Energies are from the valence-band top, and states are counted down to −12 eV. A shell may have gaps between its marks, so its centre is a mean and needn't be a level. Weight in a distant band can pull a mark far out, and the centre too.", "The U lowers the filled states of the shell that it acts on and raises the empty ones, so these figures depend on its size.", "The shares of the highest filled and the lowest empty state are means over any states that are degenerate with them. Those within 0.3 eV can differ, since a flatter band nearby can outweigh that state.", "The rest of the states lies in shells that aren't named, such as most elements' outer s, or in no orbital, as between the atoms. Most metals' empty p shells aren't projected on, so their neighbours' counts and shares take in part of that weight.", "The remaining notes are on the crystal's structure and ground state.", "r²SCAN binds monovalent Cu in oxides too weakly against divalent Cu and the metal, by about 0.1 eV for each Cu atom in our test against measurement. So it makes Cu₂O unstable against CuO and Cu, though the real one is stable.", "r²SCAN+U can choose the wrong magnetic order, or give one to a crystal that really has none."], "caution": "The crystal's structure or ground state is in some doubt; see the notes after the results.", "values": {"filled_shells": {"Cu 3d": {"electrons_per_atom": 9.4, "centre_eV": -2.24, "lower_mark_eV": -4.9, "upper_mark_eV": -0.5}, "Mn 3d": {"electrons_per_atom": 5.2, "centre_eV": -3.02, "lower_mark_eV": -5.8, "upper_mark_eV": -0.4}, "O 2p": {"electrons_per_atom": 5.5, "centre_eV": -3.73, "lower_mark_eV": -5.7, "upper_mark_eV": -2.4}}, "shares_within_0.3_eV_of_the_valence_band_top_percent": {"O 2p": 39, "Cu 3d": 31, "Mn 3d": 26, "the rest": 4}, "shares_within_0.3_eV_of_the_conduction_band_bottom_percent": {"Cu 3d": 59, "O 2p": 31, "Mn 3d": 5, "the rest": 4}, "shares_of_the_highest_filled_state_percent": {"Cu 3d": 59, "O 2p": 36, "Mn 3d": 3, "the rest": 3}, "shares_of_the_lowest_empty_state_percent": {"Cu 3d": 69, "O 2p": 26, "the rest": 5}, "other_spins_edge_below_the_valence_band_top_eV": 0.48, "other_spins_edge_above_the_conduction_band_bottom_eV": 3.05, "top_and_bottom_have_opposite_spins": false}, "structure": {"cell": {"a": 8.444, "c": 8.39}, "sites": [["Cu", "1a", 0, 0, 0], ["Mg", "1c", 0.5, 0.5, 0], ["Mg", "1d", 0.5, 0.5, 0.5], ["Mg", "2e", 0, 0.5, 0.5], ["Mg", "2f", 0, 0.5, 0], ["Mg", "4j", 0.2493, 0.2493, 0], ["Mg", "4k", 0.2509, 0.2509, 0.5], ["Mg", "8s", 0.2516, 0, 0.2473], ["Mg", "8t", 0.2501, 0.5, 0.2495], ["Mn", "1b", 0, 0, 0.5], ["O", "2g", 0, 0, 0.2436], ["O", "2h", 0.5, 0.5, 0.2503], ["O", "4i", 0, 0.5, 0.2507], ["O", "4l", 0.2578, 0, 0], ["O", "4m", 0.2539, 0, 0.5], ["O", "4n", 0.2509, 0.5, 0], ["O", "4o", 0.2505, 0.5, 0.5], ["O", "8r", 0.2494, 0.2494, 0.2502]], "relaxed_in": "r²SCAN+U (U = 1.7 eV on Mn)", "starting_structure": "a calculated one from the Materials Project"}, "ground_state": {"method": "r²SCAN+U", "program": "our DFT code", "energy_above_hull_meV_per_atom": 17, "magnetic_order": "ferrimagnetic", "kind_of_order_is_decided_in_this_method": false}, "notes_on_the_results": {"notes": ["The remaining notes are on the crystal's structure and ground state.", "The magnetic order is undecided, since the lowest states are too close to rank with confidence.", "The crystal has moments on Cu, which has no U, and in our tests on such compounds the gap in r²SCAN+U was typically a third of HSE06's."]}, "run_times": {"this_property": ["Our DFT code, r²SCAN+U single point with density of states (64 atoms, 4×4×4 k-mesh, 7×7×7 k-mesh for the density of states, spin-polarised): 4.0 min on 16 vCPUs (Intel Xeon)."]}}